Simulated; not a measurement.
{"formula": "Y3In2Al", "space_group": "P4/mmm", "property": "electric field gradients and quadrupole couplings", "method": {"name": "r²SCAN", "program": "dft", "known_error": "In our tests on 74 crystals, 83 quadrupole couplings of various elements lay typically 10% from the measured ones, and within 25% four times in five, though small ones can be far off."}, "notes": ["The gradients are for atoms at rest. Vzz is the tensor's principal value of largest size. A coupling is the size of eQVzz/h, for the isotope's tabulated quadrupole moment Q (Stone, IAEA, INDC(NDS)-0833, 2021). A site's number counts its element's sites in the structure's order.", "Spin–orbit coupling is left out, which can move the gradients at and beside In. In our tests it moved some heavy elements' by next to nothing, and Bi's in Bi₂Se₃ by over half."], "caution": "Some of these results are doubtful; see the notes after them.", "structure": {"cell": {"a": 3.689, "c": 11.202}, "sites": [["Y", "1a", 0, 0, 0], ["Y", "2g", 0, 0, 0.3422], ["In", "2h", 0.5, 0.5, 0.1712], ["Al", "1d", 0.5, 0.5, 0.5]], "relaxed_in": "r²SCAN", "starting_structure": "a calculated one from the Alexandria database"}, "values": {"sites": {"Y1": {"Vzz_1e21_V_per_m2": 0.38, "asymmetry": 0.0}, "Y2": {"Vzz_1e21_V_per_m2": 0.0}, "In": {"Vzz_1e21_V_per_m2": -0.45, "asymmetry": 0.0, "isotope": "115In", "quadrupole_coupling_size_MHz": 8.38, "highest_NQR_line_MHz": 1.4}, "Al": {"Vzz_1e21_V_per_m2": 0.01}}}, "ground_state": {"method": "r²SCAN", "program": "dft", "energy_above_hull_meV_per_atom": 56, "magnetic_order": "none"}, "notes_on_the_results": {"notes": ["At Al, a coarser mesh of k-points changes the gradient by 58%.", "By Löwdin's projections, Al's p orbital along the axis of Vzz holds 0.77 electrons, and the two across it 0.77 each on average. These counts move charge from anions to cations, so they compare only between sites with like neighbours, and to about 0.03 electron. In our tests an imbalance of under 0.2 electron followed the gradient poorly.", "At Y2, Vzz is under 0.005 in size, and is counted as zero.", "At Y1 and In, a coarser mesh of k-points may change the gradient by up to a quarter, or by 0.04 × 10²¹ V/m² where it is small.", "At Al the asymmetry comes out as 0.00, with Vzz along c, and 27Al's coupling and highest NQR line as 0.051 and 0.015 MHz. Only Vzz is given as a value, and it shows only that the gradient is near zero, since in a metal so small a one may be mostly the k-mesh's noise."]}, "run_times": {"this_property": ["r²SCAN single point with electric field gradients (6 atoms, 2,420 k-points): 7 s on 16 vCPUs (AMD EPYC).", "r²SCAN single point with electric field gradients (6 atoms, 1,152 k-points): 15 s on 4 vCPUs (AMD EPYC).", "r²SCAN single point (6 atoms, 588 k-points): 12 s on 4 vCPUs (AMD EPYC).", "Together these used 3.7 vCPU-minutes."]}}